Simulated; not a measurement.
{"formula": "BaMgZn2Al", "space_group": "I-4m2", "property": "relaxed structure and formation energy", "method": {"name": "r²SCAN", "program": "dft", "known_error": "On alloys and other crystals with few anions or none in our tests, it missed measured formation enthalpies by 0.05 eV per atom and volumes by 1.5% on average. Its competing phases and elements may have used any of our builds. Put on one zero, their energies agreed within 0.13 meV per atom in nine of ten, but about one magnetic run in fifty ended in another state."}, "notes": ["A learned potential took the relaxation's first steps, and DFT finished it. No distortion of lower symmetry was looked for, except any that an order of spins or orbitals brings, so the crystal may be unstable against one.", "The hull is built from a list of measured and predicted phases of these elements, in the same method. Most of those were relaxed by a learned potential and then loosely by DFT, which in a few left the potential's cell as it was.", "The states at the Fermi level are averaged over about 0.1 eV.", "Our list of phases has no other structure of this formula, so none was compared."], "caution": "Some of these results are doubtful; see the notes after them.", "values": {"formation_energy_eV_per_atom": -0.213, "energy_above_hull_meV_per_atom": 24, "cohesive_energy_eV_per_atom": 2.27, "band_gap_eV": 0.0, "states_at_fermi_level_per_eV_per_atom": 0.44, "unenhanced_sommerfeld_coefficient_mJ_per_K2_per_mol_of_atoms": 1.04, "density_g_per_cm3": 4.45, "volume_Å3_per_atom": 23.85, "magnetic_order": "ferromagnetic", "kind_of_order_is_decided_in_this_method": false, "net_moment_μB_per_formula_unit": 0.46, "dimensions_of_bonding": 3, "is_polar": false, "nearest_neighbours_Å": {"Zn–Zn": 2.69, "Mg–Zn": 2.74, "Zn–Al": 2.74, "Ba–Zn": 3.5}, "neighbours": {"Ba": "8 Zn at 3.50 Å, 4 Mg at 3.65 Å and 4 Al at 3.65 Å", "Mg": "4 Zn at 2.74 Å, 4 Al at 3.23 Å and 4 Ba at 3.65 Å [distorted cuboctahedron]", "Zn": "1 Zn at 2.69 Å, 2 Mg at 2.74 Å, 2 Al at 2.74 Å and 4 Ba at 3.50 Å", "Al": "4 Zn at 2.74 Å, 4 Mg at 3.23 Å and 4 Ba at 3.65 Å [distorted cuboctahedron]"}, "lowest_mixture_of_other_formulas": [{"formula": "Ba2Zn9Al", "space_group": "C2", "share_of_atoms": 0.46, "formation_energy_eV_per_atom": -0.272, "structure_is_from": "our own calculations"}, {"formula": "BaMg9Zn2", "space_group": "I4_1/amd", "share_of_atoms": 0.267, "formation_energy_eV_per_atom": -0.113, "structure_is_from": "Alexandria"}, {"formula": "Ba7Al10", "space_group": "R-3m", "share_of_atoms": 0.219, "formation_energy_eV_per_atom": -0.299, "structure_is_from": "the Materials Project"}, {"formula": "BaZnAl3", "space_group": "I4mm", "share_of_atoms": 0.055, "formation_energy_eV_per_atom": -0.29, "structure_is_by_analogy": true}], "energy_above_that_mixture_meV_per_atom": 24}, "structure": {"cell": {"a": 4.574, "c": 11.401}, "sites": [["Ba", "2a", 0, 0, 0], ["Mg", "2c", 0, 0.5, 0.25], ["Zn", "4e", 0, 0, 0.3819], ["Al", "2d", 0, 0.5, 0.75]], "relaxed_in": "r²SCAN", "before_relaxation": {"source": "a calculated one from the Alexandria database", "space_group": "I-4m2", "cell": {"a": 4.544, "c": 11.831}, "sites": [["Ba", "2a", 0, 0, 0], ["Mg", "2c", 0, 0.5, 0.25], ["Zn", "4e", 0, 0, 0.3828], ["Al", "2d", 0, 0.5, 0.75]]}}, "notes_on_the_results": {"notes": ["The formation energy is relative to bcc Ba, hcp Mg, hcp Zn and fcc Al.", "The magnetic order is undecided, since no order with opposed spins was tried. DFT often gives a metal weak moments that the real one lacks, so this one's may not be real."]}, "run_times": {"relaxation_and_ground_state": ["The learned potential PET-MAD, first guess at the structure, which DFT may not use (5 atoms): 12 s on 4 vCPUs (AMD EPYC).", "r²SCAN single point, 6 runs (5 atoms): from 6 s (75 k-points, spin-polarised) to 30 s (864 k-points, spin-polarised) on 4 vCPUs (AMD EPYC), summing to 82 s.", "r²SCAN relaxation (5 atoms, 400 k-points, 5 steps): 9 s on 4 vCPUs (AMD EPYC).", "r²SCAN relaxation (5 atoms, 400 k-points, spin-polarised, 4 steps): 11 s on 16 vCPUs (AMD EPYC).", "r²SCAN single point with band energies (5 atoms, 864 k-points, bands at 153 k-points, spin-polarised): 16 s on 16 vCPUs (AMD EPYC).", "Together these used 14 vCPU-minutes."]}}